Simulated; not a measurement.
{"formula": "PbVO2(SeO3)F", "space_group": "Pbca", "property": "relaxed structure and ground state", "method": {"name": "AM05", "program": "VASP 6.6.1", "in_general": "The crystal is relaxed with density functional theory in VASP, a plane-wave PAW code, using AM05, a GGA functional, with spin. DFT starts from a learned potential's guess (PET-MAD or PET-OMat) where that lies near the starting structure, and from the starting structure too where the guess goes far. A few collinear magnetic orders are tried wherever a moment survives, and the relaxation keeps the starting symmetry unless such an order lowers it. All this is at 0 K, for perfectly ordered crystals, without zero-point energy, spin–orbit coupling, a Hubbard U or long-range dispersion forces. VASP gives the energies, forces and stresses, and our own optimiser moves the atoms and the cell, with the stress corrected for the finite cutoff.", "caveats": ["Spin–orbit coupling, which is left out, may narrow this gap. In our tests on 186 insulators with lead, pooled over methods from PBE and r²SCAN to hybrids and G₀W₀, it took 0.3 eV off the gap in the median, and up to 1.4."]}, "values": {"volume_Å3_per_atom": 14.77, "density_g_per_cm3": 5.45, "band_gap_eV": 2.83, "least_direct_gap_eV": 2.83, "magnetic_order": "none"}, "structure": {"cell": {"a": 8.251, "b": 13.023, "c": 9.897}, "sites": [["Pb", "8c", 0.1513, 0.1722, 0.242], ["V", "8c", 0.083, 0.5965, 0.9517], ["Se", "8c", 0.1793, 0.59, 0.5551], ["O", "8c", 0.049, 0.0162, 0.3753], ["O", "8c", 0.1346, 0.6088, 0.391], ["O", "8c", 0.1332, 0.1527, 0.5684], ["O", "8c", 0.1806, 0.6662, 0.8431], ["O", "8c", 0.2356, 0.04, 0.0596], ["F", "8c", 0.0969, 0.7002, 0.1035]], "relaxed_in": "AM05", "starting_structure": "a measured one from the Crystallography Open Database", "before_relaxation": {"space_group": "Pbca", "cell": {"a": 8.147, "b": 13.026, "c": 9.812}, "sites": [["Pb", "8c", 0.142, 0.1733, 0.2343], ["V", "8c", 0.0827, 0.5972, 0.9502], ["Se", "8c", 0.1724, 0.5891, 0.55], ["O", "8c", 0.0449, 0.0155, 0.3717], ["O", "8c", 0.1336, 0.6076, 0.3845], ["O", "8c", 0.1411, 0.152, 0.5681], ["O", "8c", 0.1766, 0.6664, 0.8364], ["O", "8c", 0.2279, 0.04, 0.054], ["F", "8c", 0.0977, 0.7014, 0.0997]]}}, "measured": ["Measured at an unlisted temperature: a = 8.147 Å, b = 13.026 Å and c = 9.812 Å (Cao et al., Inorganic Chemistry, 2014; COD 4340647). The relaxed volume is 2.1% larger. In the measured cell, the relaxed fractional coordinates put every atom within 0.11 Å of its measured place."], "notes_on_the_results": {"notes": ["Relaxed PbVO₂(SeO₃)F: space group Pbca, 72 atoms in the primitive cell, 14.77 Å³ per atom, 5.45 g/cm³", "Neighbours: Pb has 6 O at 2.44 to 2.86 Å and 2 F at 2.52 and 2.58 Å [1 more O at 3.24 Å]. V has 5 O (2 at 1.62 to 1.67, 2 at 1.94 to 1.98 and 1 at 2.28 Å, the nearest two 106° apart) and 1 F at 2.02 Å [VO₅F octahedron, uneven bonds, angles 77 to 106°]. Se has 3 O (1 at 1.68, 1 at 1.75 and 1 at 1.76 Å) [SeO₃ trigonal pyramid]. O1 has 2 V at 1.67 and 2.28 Å (98° apart) and 1 Pb at 2.57 Å. O2 has 1 Se at 1.68 Å and 2 Pb at 2.44 and 2.82 Å. O3 and O5 have 1 Se at 1.75 to 1.76 Å, 1 V at 1.94 to 1.98 Å (Se–O–V 123 to 129°) and 1 Pb at 2.59 to 2.86 Å. O4 has 1 V at 1.62 Å and 1 Pb at 2.71 Å (V–O–Pb 159°). F has 1 V at 2.02 Å and 2 Pb at 2.52 and 2.58 Å. The shortest V–V distance is 3.02 Å and Pb–V 3.73 Å.", "Elemental O couldn't be calculated in AM05, so there is no formation energy.", "Elemental F couldn't be calculated in AM05, so there is no formation energy.", "Magnetism: no moments survive from a start with parallel spins.", "Band gap (AM05): 2.83 eV, direct, at Γ. The conduction bands are as low at a point near k = (0, 0, 0.33), to within 0.01 eV. Spin–orbit coupling, which is left out, may narrow this gap. In our tests on 186 insulators with lead, pooled over methods from PBE and r²SCAN to hybrids and G₀W₀, it took 0.3 eV off the gap in the median, and up to 1.4. Here k is in the reciprocal axes of the conventional cell."]}, "run_times": {"this_calculation": ["The learned potential PET-OMat, first guess at the structure, which DFT may not use (72 atoms): 13 s on 4 vCPUs (Intel Xeon).", "VASP, AM05 single point (72 atoms, 8 k-points, spin-polarised, light settings): 18 min on 32 vCPUs (Intel Xeon).", "The learned potential PET-OMat, finite-difference Hessian to precondition DFT's relaxation, 2 runs (72 atoms): 16 to 20 s each on 4 vCPUs.", "VASP, AM05 relaxation, 2 runs (72 atoms): 46 min (24 k-points, 3 steps) and 62 min (8 k-points, 6 steps) on 32 vCPUs.", "VASP, AM05 single point with band energies (72 atoms, 12 k-points, bands at 59 k-points): 2.4 h on 32 vCPUs (Intel Xeon).", "Together these used 145 vCPU-hours."]}}